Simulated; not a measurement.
{"material": "amorphous Hf₀.₉Ti₀.₁O₂ on Ga₂AsSb", "family": "amorphous insulators on silicon, germanium and other cubic channels", "design": {"channel": "Ga2AsSb", "host": "Hf", "guest": "Ti", "share": 0.1, "nitrogen": 0}, "what": "one periodic stack of amorphous Hf₀.₉Ti₀.₁O₂ and Ga₂AsSb(001), with two interfaces", "formula": "Ga48Hf42Ti5As20O106Sb20", "method": "A stack is periodic, with two abrupt interfaces on Ga₂AsSb(001), and has no native oxide, interlayer, hydrogen or fixed charge. Both of the channel's faces end in Ga. The insulator has just enough extra anions to take the electrons of the faces' cut bonds. The channel is an unstrained, ordered cell of eight atoms, and not a random alloy. The insulator was melted and quenched between the faces by the learned potential PET-MAD, with every mass set to 25 u, under restraints that keep the channel whole, its back bonds free of anions, the anions apart and the film unpolarised. Then r²SCAN relaxed it for up to about eight steps at one k-point, with the channel's inner planes held, and lined up the two sides by the potentials at their atoms. The insulator's edges are medians over 6 cells of the glass alone, which PET-MAD quenched and r²SCAN relaxed. They are from PBE0 with 1/ε∞ of exact exchange, in one snapshot of PET-MAD's zero-point and 300 K vibrations. The channel's edges are HSE06's at r²SCAN's lattice, with the valence edge raised as spin–orbit coupling raises r²SCAN's. The code is our DFT code, but for the channel's lattice and spin–orbit shift and the glass's ε∞, which are VASP's.", "check_against_measurements": {"summary": "This method failed its check, against internal photoemission from one group on 12 channels and photoemission from seven groups on silicon. Between channels, a change in the insulator's conduction edge over the channel's valence edge was 0.68 eV off (root mean square), where 0.5 was allowed and predicting no change gives 0.70. A change of insulator was 0.69 eV off for electrons, against 0.64, and 0.87 for holes, against 0.92. Without silica, both were about twice as far off as predicting no change. Against internal photoemission, the conduction edges of insulators other than silica lay 0.5 eV too low on silicon, on average, and 0.5 eV too high on germanium. Barriers for holes were 0.7 eV too high on average, and Al₂O₃'s and HfO₂'s on silicon 0.9 to 2.3 eV too high. Nine of the alloy channels weren't compared, SiGe among them. The channel's gap, which the barrier for electrons subtracts, is unchecked, as are the density, the permittivity and the bonds.", "properties": {}}, "caveats": ["The potential feels no long-range field, and it sets where the ions near the interface end up, and so the interface's dipole. Melting eight pairs again in r²SCAN moved their mean barriers by up to 0.7 eV, and the standard errors leave that out.", "A stack has a gap if r²SCAN gives it over 0.3 eV at its one k-point. The others are averaged in, and the mean is unsound if they are the majority.", "By our own rule, a cell is partly crystallised if its cations' strongest Bragg peak is over half a perfect crystal's. Glassy ones have 0.15 to 0.4 of it, and some lie between.", "The hybrid's gaps of these glasses can miss those of real films by about 2 eV either way. Silica's is 9.9 eV against a measured 8.9 (Afanas'ev and Stesmans, 2000)."], "this_stack": {"electron_barrier_ev": 2.433, "hole_barrier_ev": 2.985, "r2scan_gap_at_one_k_point_ev": 1.128}, "mean_of_all_stacks": {"electron_barrier_ev": 2.221, "hole_barrier_ev": 3.198, "percent_with_a_gap": 100.0}, "partly_crystallised": false, "strongest_bragg_peak_of_the_cations": 0.21, "mean_atom_of_the_channel_faces": {"bonds_to_insulator_anions": 2.062, "bonds_to_insulator_cations": 0.0, "bonds_along_the_face": 0.0, "share_with_under_four_bonds": 0.0}, "largest_force_left_ev_angstrom": 0.072, "quench_ps": 14.1, "structure_from_learned_potential": {"lattice_angstrom": [[11.814, 0.0, 0.0], [0.0, 11.814, 0.0], [0.0, 0.0, 31.194]], "sites_fractional": [["Ga", 0.026, 0.0191, 0.4853], ["Ga", 0.2341, 0.2235, 0.4688], ["Ga", 0.016, 0.5027, 0.467], ["Ga", 0.196, 0.7287, 0.4784], ["Ga", 0.5324, 0.9678, 0.4953], ["Ga", 0.7951, 0.2996, 0.4669], ["Ga", 0.5124, 0.4997, 0.4601], ["Ga", 0.742, 0.6983, 0.4844], ["As", 0.1309, 0.3683, 0.425], ["Sb", 0.3974, 0.1072, 0.4342], ["As", 0.121, 0.881, 0.4317], ["Sb", 0.359, 0.6324, 0.4291], ["As", 0.6361, 0.3735, 0.4206], ["Sb", 0.8873, 0.1242, 0.4295], ["As", 0.6314, 0.8601, 0.4329], ["Sb", 0.8773, 0.6297, 0.4237], ["Ga", 0.0101, 0.2471, 0.3782], ["Ga", 0.249, 0.0011, 0.3827], ["Ga", 0.0121, 0.7588, 0.3795], ["Ga", 0.242, 0.5006, 0.3786], ["Ga", 0.5085, 0.2433, 0.3799], ["Ga", 0.737, 0.9972, 0.3836], ["Ga", 0.5067, 0.7545, 0.3822], ["Ga", 0.7432, 0.5055, 0.3763], ["As", 0.125, 0.125, 0.3314], ["Sb", 0.375, 0.375, 0.3314], ["As", 0.125, 0.625, 0.3314], ["Sb", 0.375, 0.875, 0.3314], ["As", 0.625, 0.125, 0.3314], ["Sb", 0.875, 0.375, 0.3314], ["As", 0.625, 0.625, 0.3314], ["Sb", 0.875, 0.875, 0.3314], ["Ga", 0.0087, 0.0, 0.284], ["Ga", 0.2413, 0.25, 0.284], ["Ga", 0.0087, 0.5, 0.284], ["Ga", 0.2413, 0.75, 0.284], ["Ga", 0.5087, 0.0, 0.284], ["Ga", 0.7413, 0.25, 0.284], ["Ga", 0.5087, 0.5, 0.284], ["Ga", 0.7413, 0.75, 0.284], ["As", 0.125, 0.375, 0.2367], ["Sb", 0.375, 0.125, 0.2367], ["As", 0.125, 0.875, 0.2367], ["Sb", 0.375, 0.625, 0.2367], ["As", 0.625, 0.375, 0.2367], ["Sb", 0.875, 0.125, 0.2367], ["As", 0.625, 0.875, 0.2367], ["Sb", 0.875, 0.625, 0.2367], ["Ga", 0.0087, 0.25, 0.1894], ["Ga", 0.2413, 0.0, 0.1894], ["Ga", 0.0087, 0.75, 0.1894], ["Ga", 0.2413, 0.5, 0.1894], ["Ga", 0.5087, 0.25, 0.1894], ["Ga", 0.7413, 0.0, 0.1894], ["Ga", 0.5087, 0.75, 0.1894], ["Ga", 0.7413, 0.5, 0.1894], ["As", 0.125, 0.125, 0.142], ["Sb", 0.375, 0.375, 0.142], ["As", 0.125, 0.625, 0.142], ["Sb", 0.375, 0.875, 0.142], ["As", 0.625, 0.125, 0.142], ["Sb", 0.875, 0.375, 0.142], ["As", 0.625, 0.625, 0.142], ["Sb", 0.875, 0.875, 0.142], ["Ga", 0.0092, 0.0011, 0.095], ["Ga", 0.2356, 0.2586, 0.094], ["Ga", 0.0019, 0.5106, 0.0954], ["Ga", 0.2518, 0.738, 0.0923], ["Ga", 0.5005, 0.0088, 0.0954], ["Ga", 0.7509, 0.2396, 0.0974], ["Ga", 0.507, 0.5023, 0.0931], ["Ga", 0.7361, 0.7544, 0.0945], ["As", 0.1243, 0.3976, 0.0485], ["Sb", 0.3711, 0.1377, 0.0469], ["As", 0.1259, 0.8707, 0.0512], ["Sb", 0.3767, 0.6147, 0.0356], ["As", 0.6331, 0.3655, 0.056], ["Sb", 0.8837, 0.1277, 0.0447], ["As", 0.6162, 0.8826, 0.0496], ["Sb", 0.8651, 0.629, 0.0457], ["Ga", 0.9945, 0.292, 0.0042], ["Ga", 0.2566, 0.9813, 0.0082], ["Ga", 0.0165, 0.746, 0.0037], ["Ga", 0.2067, 0.522, 0.9869], ["Ga", 0.5257, 0.253, 0.0044], ["Ga", 0.7151, 0.0246, 0.0063], ["Ga", 0.4867, 0.7844, 0.9986], ["Ga", 0.7625, 0.4584, 0.0076], ["O", 0.8532, 0.1095, 0.7256], ["O", 0.3706, 0.8877, 0.9881], ["O", 0.9203, 0.1772, 0.8141], ["O", 0.947, 0.7799, 0.8729], ["O", 0.1553, 0.5113, 0.6259], ["Hf", 0.0596, 0.6937, 0.908], ["Hf", 0.7487, 0.712, 0.7512], ["O", 0.7997, 0.7787, 0.8083], ["O", 0.3668, 0.8866, 0.7898], ["Hf", 0.7654, 0.2326, 0.5714], ["O", 0.4902, 0.4371, 0.5168], ["O", 0.8975, 0.9654, 0.7802], ["O", 0.0734, 0.1754, 0.5978], ["Ti", 0.1306, 0.3156, 0.9116], ["O", 0.9601, 0.8059, 0.9535], ["O", 0.617, 0.1888, 0.6017], ["Hf", 0.6138, 0.4889, 0.8167], ["O", 0.6304, 0.1467, 0.9818], ["Hf", 0.2512, 0.202, 0.7329], ["O", 0.6472, 0.8923, 0.6072], ["O", 0.4119, 0.9216, 0.628], ["O", 0.3852, 0.813, 0.8738], ["O", 0.7538, 0.5752, 0.7962], ["O", 0.8881, 0.3891, 0.9791], ["O", 0.726, 0.489, 0.8712], ["O", 0.9246, 0.5728, 0.906], ["O", 0.5681, 0.6626, 0.5795], ["Hf", 0.9464, 0.2087, 0.6873], ["Hf", 0.3525, 0.2821, 0.6426], ["Hf", 0.7831, 0.2281, 0.7696], ["Hf", 0.3111, 0.1776, 0.8409], ["O", 0.758, 0.8195, 0.5192], ["Hf", 0.1134, 0.5162, 0.6872], ["O", 0.0983, 0.6157, 0.4988], ["O", 0.4607, 0.846, 0.7126], ["Hf", 0.0454, 0.0667, 0.7869], ["Hf", 0.9258, 0.168, 0.8784], ["O", 0.5154, 0.7991, 0.9405], ["O", 0.7471, 0.9757, 0.9521], ["O", 0.2654, 0.88, 0.6917], ["O", 0.4256, 0.9448, 0.543], ["O", 0.5832, 0.2633, 0.9053], ["O", 0.4181, 0.112, 0.7415], ["O", 0.6306, 0.0197, 0.5403], ["O", 0.4767, 0.3084, 0.6831], ["Hf", 0.1386, 0.6019, 0.8038], ["O", 0.0505, 0.4773, 0.5548], ["O", 0.1128, 0.647, 0.9714], ["O", 0.7328, 0.2256, 0.5116], ["Ti", 0.1502, 0.8156, 0.718], ["O", 0.5786, 0.6674, 0.751], ["O", 0.8329, 0.8024, 0.7058], ["O", 0.2603, 0.356, 0.6991], ["O", 0.1807, 0.9843, 0.5846], ["O", 0.6497, 0.2227, 0.7269], ["O", 0.4705, 0.3631, 0.9706], ["O", 0.2706, 0.3236, 0.8731], ["O", 0.1119, 0.1683, 0.8789], ["O", 0.3092, 0.533, 0.8096], ["Hf", 0.5717, 0.5367, 0.7033], ["O", 0.0258, 0.6937, 0.6022], ["O", 0.8935, 0.8761, 0.6117], ["O", 0.2913, 0.5259, 0.5491], ["O", 0.6979, 0.469, 0.9533], ["Hf", 0.5239, 0.0364, 0.5956], ["Hf", 0.4096, 0.0029, 0.6903], ["O", 0.1594, 0.4976, 0.752], ["O", 0.2267, 0.3142, 0.5959], ["Hf", 0.7751, 0.9311, 0.5619], ["O", 0.963, 0.5824, 0.6881], ["Hf", 0.13, 0.0013, 0.9005], ["Hf", 0.5508, 0.4229, 0.9207], ["O", 0.1466, 0.1183, 0.5047], ["O", 0.587, 0.8805, 0.8329], ["Ti", 0.3632, 0.3973, 0.5511], ["Hf", 0.0009, 0.0156, 0.5978], ["Hf", 0.6288, 0.2475, 0.6643], ["O", 0.1794, 0.6099, 0.8691], ["O", 0.2255, 0.7626, 0.5363], ["O", 0.8408, 0.0828, 0.5866], ["O", 0.1071, 0.9652, 0.8338], ["O", 0.9773, 0.0487, 0.6629], ["Hf", 0.336, 0.4592, 0.7514], ["Hf", 0.874, 0.4734, 0.5541], ["Ti", 0.9271, 0.7383, 0.6408], ["Hf", 0.8459, 0.8836, 0.9121], ["O", 0.7758, 0.5997, 0.5348], ["O", 0.5174, 0.442, 0.759], ["Hf", 0.2227, 0.1551, 0.565], ["Ti", 0.6373, 0.7379, 0.6216], ["O", 0.2886, 0.1335, 0.6756], ["Hf", 0.515, 0.8152, 0.7742], ["Hf", 0.6541, 0.1199, 0.9156], ["O", 0.9806, 0.5942, 0.819], ["Hf", 0.3034, 0.8673, 0.5787], ["O", 0.6686, 0.3261, 0.8013], ["O", 0.7785, 0.0218, 0.8707], ["O", 0.9865, 0.3428, 0.8903], ["O", 0.8026, 0.24, 0.9099], ["O", 0.963, 0.9665, 0.5357], ["Hf", 0.2542, 0.8617, 0.8326], ["O", 0.0309, 0.3573, 0.6692], ["Hf", 0.9207, 0.9437, 0.7132], ["O", 0.3774, 0.1456, 0.5957], ["Hf", 0.3875, 0.9279, 0.9229], ["O", 0.8912, 0.4154, 0.4903], ["Hf", 0.3638, 0.7273, 0.6742], ["O", 0.9199, 0.3048, 0.5681], ["O", 0.394, 0.57, 0.7058], ["O", 0.4281, 0.5505, 0.9192], ["O", 0.2958, 0.7244, 0.6155], ["Hf", 0.1547, 0.6124, 0.5685], ["O", 0.5462, 0.6469, 0.8355], ["O", 0.6072, 0.6077, 0.487], ["O", 0.0936, 0.2499, 0.9606], ["O", 0.9016, 0.4753, 0.618], ["O", 0.2356, 0.0172, 0.9504], ["O", 0.5142, 0.0265, 0.9142], ["O", 0.6595, 0.4234, 0.6659], ["O", 0.7145, 0.4072, 0.569], ["O", 0.8079, 0.2649, 0.6507], ["Hf", 0.5621, 0.764, 0.8781], ["Hf", 0.8396, 0.425, 0.9146], ["Hf", 0.3248, 0.4938, 0.8759], ["O", 0.0781, 0.1833, 0.7335], ["O", 0.2029, 0.6721, 0.6987], ["O", 0.1706, 0.7592, 0.785], ["O", 0.0313, 0.8207, 0.6802], ["O", 0.4854, 0.4296, 0.8566], ["O", 0.081, 0.9501, 0.7412], ["Hf", 0.8378, 0.6466, 0.848], ["O", 0.6637, 0.8754, 0.7556], ["O", 0.7769, 0.6846, 0.6292], ["O", 0.6767, 0.104, 0.793], ["Hf", 0.8345, 0.4527, 0.6767], ["O", 0.865, 0.3373, 0.7275], ["O", 0.4692, 0.172, 0.8287], ["Hf", 0.6166, 0.5326, 0.5461], ["O", 0.2124, 0.1296, 0.7926], ["O", 0.4365, 0.3881, 0.6016], ["Hf", 0.5218, 0.232, 0.7732], ["O", 0.3473, 0.3001, 0.7767], ["O", 0.7417, 0.572, 0.7107], ["O", 0.2972, 0.0198, 0.8703], ["O", 0.5397, 0.6776, 0.663], ["Hf", 0.7388, 0.954, 0.8085], ["O", 0.7318, 0.7601, 0.8933], ["O", 0.2967, 0.2717, 0.5212], ["O", 0.168, 0.8329, 0.898], ["O", 0.2043, 0.4502, 0.933], ["O", 0.5401, 0.0787, 0.662], ["Hf", 0.0563, 0.3609, 0.6037], ["O", 0.9655, 0.0233, 0.9124]]}, "structure_after_r2scan": {"lattice_angstrom": [[11.814, 0.0, 0.0], [0.0, 11.814, 0.0], [0.0, 0.0, 31.194]], "sites_fractional": [["Ga", 0.0255, 0.0172, 0.4819], ["Ga", 0.2355, 0.2228, 0.4668], ["Ga", 0.0142, 0.4953, 0.4684], ["Ga", 0.1935, 0.7222, 0.4766], ["Ga", 0.5186, 0.9669, 0.492], ["Ga", 0.7929, 0.3004, 0.4689], ["Ga", 0.5101, 0.4972, 0.4583], ["Ga", 0.7432, 0.7007, 0.4804], ["As", 0.1289, 0.3649, 0.4247], ["Sb", 0.3967, 0.1064, 0.4327], ["As", 0.1205, 0.8776, 0.4304], ["Sb", 0.3575, 0.6295, 0.4282], ["As", 0.6361, 0.3722, 0.4202], ["Sb", 0.883, 0.1258, 0.4297], ["As", 0.6263, 0.8586, 0.4319], ["Sb", 0.8815, 0.6244, 0.4231], ["Ga", 0.0075, 0.2445, 0.3779], ["Ga", 0.2474, 0.9986, 0.3821], ["Ga", 0.0108, 0.7564, 0.3789], ["Ga", 0.2398, 0.4986, 0.3783], ["Ga", 0.5094, 0.2433, 0.3793], ["Ga", 0.7354, 0.9962, 0.3838], ["Ga", 0.5051, 0.7521, 0.3814], ["Ga", 0.7437, 0.5053, 0.3763], ["As", 0.125, 0.125, 0.3314], ["Sb", 0.375, 0.375, 0.3314], ["As", 0.125, 0.625, 0.3314], ["Sb", 0.375, 0.875, 0.3314], ["As", 0.625, 0.125, 0.3314], ["Sb", 0.875, 0.375, 0.3314], ["As", 0.625, 0.625, 0.3314], ["Sb", 0.875, 0.875, 0.3314], ["Ga", 0.0087, 0.0, 0.284], ["Ga", 0.2413, 0.25, 0.284], ["Ga", 0.0087, 0.5, 0.284], ["Ga", 0.2413, 0.75, 0.284], ["Ga", 0.5087, 0.0, 0.284], ["Ga", 0.7413, 0.25, 0.284], ["Ga", 0.5087, 0.5, 0.284], ["Ga", 0.7413, 0.75, 0.284], ["As", 0.125, 0.375, 0.2367], ["Sb", 0.375, 0.125, 0.2367], ["As", 0.125, 0.875, 0.2367], ["Sb", 0.375, 0.625, 0.2367], ["As", 0.625, 0.375, 0.2367], ["Sb", 0.875, 0.125, 0.2367], ["As", 0.625, 0.875, 0.2367], ["Sb", 0.875, 0.625, 0.2367], ["Ga", 0.0087, 0.25, 0.1894], ["Ga", 0.2413, 0.0, 0.1894], ["Ga", 0.0087, 0.75, 0.1894], ["Ga", 0.2413, 0.5, 0.1894], ["Ga", 0.5087, 0.25, 0.1894], ["Ga", 0.7413, 0.0, 0.1894], ["Ga", 0.5087, 0.75, 0.1894], ["Ga", 0.7413, 0.5, 0.1894], ["As", 0.125, 0.125, 0.142], ["Sb", 0.375, 0.375, 0.142], ["As", 0.125, 0.625, 0.142], ["Sb", 0.375, 0.875, 0.142], ["As", 0.625, 0.125, 0.142], ["Sb", 0.875, 0.375, 0.142], ["As", 0.625, 0.625, 0.142], ["Sb", 0.875, 0.875, 0.142], ["Ga", 0.0095, 0.0001, 0.0947], ["Ga", 0.2385, 0.2562, 0.0934], ["Ga", 0.0022, 0.5101, 0.095], ["Ga", 0.2503, 0.7384, 0.0923], ["Ga", 0.5002, 0.0091, 0.0948], ["Ga", 0.7501, 0.2399, 0.0965], ["Ga", 0.5077, 0.5002, 0.0925], ["Ga", 0.7369, 0.7526, 0.0945], ["As", 0.1262, 0.3967, 0.048], ["Sb", 0.3713, 0.1355, 0.044], ["As", 0.123, 0.8666, 0.0497], ["Sb", 0.3767, 0.6151, 0.0355], ["As", 0.6302, 0.3622, 0.0528], ["Sb", 0.8845, 0.1262, 0.0437], ["As", 0.6175, 0.8815, 0.0494], ["Sb", 0.8634, 0.6254, 0.0443], ["Ga", 0.998, 0.2883, 0.0039], ["Ga", 0.257, 0.9745, 0.0071], ["Ga", 0.0139, 0.741, 0.0016], ["Ga", 0.2076, 0.5196, 0.987], ["Ga", 0.526, 0.2482, 0.9995], ["Ga", 0.7181, 0.0205, 0.0055], ["Ga", 0.4898, 0.7827, 0.9981], ["Ga", 0.7653, 0.453, 0.0054], ["O", 0.8432, 0.0929, 0.7226], ["O", 0.3711, 0.8813, 0.9868], ["O", 0.9191, 0.162, 0.8132], ["O", 0.9365, 0.7635, 0.8704], ["O", 0.1459, 0.5037, 0.6257], ["Hf", 0.0506, 0.6786, 0.9064], ["Hf", 0.7401, 0.6974, 0.7461], ["O", 0.7975, 0.7596, 0.8038], ["O", 0.3579, 0.8579, 0.7903], ["Hf", 0.7593, 0.2368, 0.5726], ["O", 0.4899, 0.4398, 0.5157], ["O", 0.883, 0.9532, 0.7779], ["O", 0.0664, 0.1696, 0.5916], ["Ti", 0.1423, 0.3137, 0.9127], ["O", 0.9565, 0.7944, 0.9502], ["O", 0.6124, 0.1779, 0.6014], ["Hf", 0.6069, 0.4688, 0.8109], ["O", 0.6331, 0.1399, 0.9791], ["Hf", 0.2486, 0.1824, 0.732], ["O", 0.6418, 0.893, 0.603], ["O", 0.4089, 0.9037, 0.625], ["O", 0.3774, 0.7912, 0.875], ["O", 0.7439, 0.5585, 0.7921], ["O", 0.8914, 0.3822, 0.977], ["O", 0.7206, 0.4703, 0.8683], ["O", 0.9207, 0.557, 0.9026], ["O", 0.5603, 0.6743, 0.5716], ["Hf", 0.9415, 0.1929, 0.686], ["Hf", 0.3458, 0.2666, 0.6415], ["Hf", 0.7758, 0.2071, 0.7684], ["Hf", 0.2946, 0.1592, 0.8435], ["O", 0.7603, 0.8244, 0.5137], ["Hf", 0.1124, 0.4905, 0.6888], ["O", 0.097, 0.6102, 0.4972], ["O", 0.4409, 0.8199, 0.7114], ["Hf", 0.0373, 0.0451, 0.7848], ["Hf", 0.9446, 0.1686, 0.8765], ["O", 0.5178, 0.7936, 0.9394], ["O", 0.7478, 0.9632, 0.952], ["O", 0.2493, 0.8643, 0.6862], ["O", 0.4142, 0.939, 0.5396], ["O", 0.6013, 0.2501, 0.8996], ["O", 0.4103, 0.0796, 0.7417], ["O", 0.618, 0.0179, 0.5357], ["O", 0.4707, 0.2915, 0.6808], ["Hf", 0.1327, 0.581, 0.8024], ["O", 0.0479, 0.4729, 0.5537], ["O", 0.1071, 0.6369, 0.9697], ["O", 0.726, 0.2272, 0.5127], ["Ti", 0.1364, 0.7971, 0.7129], ["O", 0.5755, 0.655, 0.7413], ["O", 0.8153, 0.7963, 0.7004], ["O", 0.2533, 0.3356, 0.6975], ["O", 0.1747, 0.9786, 0.5807], ["O", 0.6419, 0.1948, 0.7265], ["O", 0.4724, 0.3527, 0.9617], ["O", 0.2718, 0.3181, 0.8715], ["O", 0.1251, 0.1566, 0.8811], ["O", 0.307, 0.513, 0.8086], ["Hf", 0.5638, 0.5259, 0.6975], ["O", 0.0059, 0.6832, 0.5949], ["O", 0.8825, 0.8745, 0.6054], ["O", 0.2853, 0.5168, 0.5482], ["O", 0.7019, 0.4562, 0.9505], ["Hf", 0.5172, 0.0288, 0.5938], ["Hf", 0.4022, 0.9781, 0.6883], ["O", 0.1636, 0.4757, 0.7519], ["O", 0.2223, 0.3033, 0.5948], ["Hf", 0.7646, 0.9362, 0.5565], ["O", 0.9626, 0.5425, 0.6997], ["Hf", 0.123, 0.9809, 0.8999], ["Hf", 0.5635, 0.4068, 0.9139], ["O", 0.1467, 0.1161, 0.5003], ["O", 0.5767, 0.8469, 0.8341], ["Ti", 0.3641, 0.3918, 0.5501], ["Hf", 0.995, 0.0139, 0.5933], ["Hf", 0.6233, 0.23, 0.6652], ["O", 0.1782, 0.6002, 0.8663], ["O", 0.2227, 0.756, 0.5339], ["O", 0.8365, 0.0834, 0.5813], ["O", 0.1031, 0.9497, 0.8315], ["O", 0.9681, 0.0357, 0.6593], ["Hf", 0.3392, 0.438, 0.7501], ["Hf", 0.8717, 0.4806, 0.5565], ["Ti", 0.9102, 0.7407, 0.6321], ["Hf", 0.8307, 0.8628, 0.9092], ["O", 0.7758, 0.6038, 0.5317], ["O", 0.5156, 0.4444, 0.7546], ["Hf", 0.2191, 0.148, 0.5616], ["Ti", 0.6208, 0.7395, 0.6177], ["O", 0.2862, 0.1142, 0.6748], ["Hf", 0.5044, 0.7805, 0.7784], ["Hf", 0.6545, 0.0992, 0.9136], ["O", 0.9742, 0.5728, 0.817], ["Hf", 0.2962, 0.8601, 0.5767], ["O", 0.6566, 0.3052, 0.7976], ["O", 0.7519, 0.9849, 0.8702], ["O", 0.0, 0.3377, 0.8892], ["O", 0.8146, 0.2283, 0.9062], ["O", 0.9607, 0.966, 0.5316], ["Hf", 0.2438, 0.8362, 0.8326], ["O", 0.0277, 0.3369, 0.6666], ["Hf", 0.9087, 0.9312, 0.7104], ["O", 0.3707, 0.1339, 0.5938], ["Hf", 0.3868, 0.9161, 0.9215], ["O", 0.8873, 0.4155, 0.492], ["Hf", 0.3521, 0.7073, 0.6718], ["O", 0.9126, 0.3089, 0.5686], ["O", 0.3822, 0.5488, 0.7006], ["O", 0.4584, 0.5665, 0.906], ["O", 0.2775, 0.7133, 0.6126], ["Hf", 0.1539, 0.6081, 0.5691], ["O", 0.5255, 0.6351, 0.8225], ["O", 0.6103, 0.6055, 0.4818], ["O", 0.1009, 0.2474, 0.961], ["O", 0.896, 0.475, 0.6206], ["O", 0.2294, 0.0, 0.949], ["O", 0.5065, 0.024, 0.9144], ["O", 0.6557, 0.4028, 0.6668], ["O", 0.7103, 0.4139, 0.5679], ["O", 0.8036, 0.251, 0.6493], ["Hf", 0.5426, 0.7206, 0.8799], ["Hf", 0.8407, 0.409, 0.9128], ["Hf", 0.3309, 0.4886, 0.8727], ["O", 0.0741, 0.1603, 0.7311], ["O", 0.1917, 0.6551, 0.6971], ["O", 0.1605, 0.7375, 0.7842], ["O", 0.0162, 0.8031, 0.6752], ["O", 0.4835, 0.4116, 0.8532], ["O", 0.067, 0.9278, 0.739], ["Hf", 0.8309, 0.628, 0.8446], ["O", 0.6465, 0.8545, 0.7559], ["O", 0.7604, 0.685, 0.6224], ["O", 0.6634, 0.0809, 0.7935], ["Hf", 0.8325, 0.4368, 0.6781], ["O", 0.8588, 0.315, 0.7281], ["O", 0.4526, 0.1415, 0.8319], ["Hf", 0.6174, 0.5397, 0.5422], ["O", 0.2032, 0.12, 0.7928], ["O", 0.4298, 0.3767, 0.6013], ["Hf", 0.5193, 0.1801, 0.7766], ["O", 0.3553, 0.2784, 0.7725], ["O", 0.7368, 0.5646, 0.7032], ["O", 0.2885, 0.9965, 0.8695], ["O", 0.5234, 0.6613, 0.6551], ["Hf", 0.7247, 0.9249, 0.8082], ["O", 0.7205, 0.7323, 0.8905], ["O", 0.2979, 0.2672, 0.5196], ["O", 0.1579, 0.815, 0.896], ["O", 0.2174, 0.4489, 0.9324], ["O", 0.5313, 0.0602, 0.6604], ["Hf", 0.0543, 0.3547, 0.6017], ["O", 0.957, 0.0129, 0.9043]]}, "definitions": "The barrier for holes is the channel's valence edge less the insulator's, and that for electrons is the insulator's conduction edge less the channel's. By our own rule, the glass's valence edge passes over one filled level for every 20 anions, which in oxides usually puts it 0.2 to 0.7 eV under the highest, and with nitrogen can put it further. Its conduction edge passes over up to as many empty levels that are spread over fewer than ten atoms.", "run_times": ["r²SCAN and HSE06 on the channel's crystal in our DFT code (8 atoms): 91 s on 16 vCPUs (AMD EPYC).", "melt, quench and vibrations of the glass with PET-MAD, 6 runs (99 atoms): 1,401 to 1,451 s each on 4 vCPUs (AMD EPYC).", "r²SCAN relaxation of the glass in our DFT code, 6 runs (99 atoms): 182 to 562 s each on 16 vCPUs (AMD EPYC).", "levels of the glass in our DFT code, once with HSE06 and twice with dielectric-dependent PBE0, 6 runs (99 atoms): 435 to 839 s each on 16 vCPUs (AMD EPYC, Intel Xeon).", "melt and quench of the insulator on the channel with PET-MAD, 10 runs (241 atoms): 654 to 1,699 s each on 16 vCPUs (AMD EPYC, Intel Xeon).", "r²SCAN relaxation of the stack in our DFT code, 10 runs (241 atoms): 310 to 653 s each on 16 vCPUs (AMD EPYC, Intel Xeon)."]}